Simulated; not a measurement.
{"formula": "NbFe3Ni12", "space_group": "P4/mmm", "property": "altermagnetism and spin splitting", "method": {"name": "r²SCAN", "program": "dft", "known_error": "Its classing of a given order agreed with a second analysis for all 137 antiferromagnets in our tests, so it is as sure as the calculated order and structure."}, "notes": ["These values belong to the calculated collinear order, which may well not be the real one, and another order would have others.", "The remaining notes are on the crystal's structure and ground state.", "r²SCAN puts the magnetic metals Cr, Fe and Co too low in energy beside many of their compounds, so one that has been made can seem unstable, most of all where that element is among its competing phases.", "r²SCAN can give a metal moments that are too large, or that the real one lacks, and can choose the wrong order."], "caution": "The crystal's structure or ground state is in some doubt; see the notes after the results.", "structure": {"cell": {"a": 3.553, "c": 14.15}, "sites": [["Nb", "1a", 0, 0, 0], ["Fe", "1b", 0, 0, 0.5], ["Fe", "2g", 0, 0, 0.2565], ["Ni", "1c", 0.5, 0.5, 0], ["Ni", "1d", 0.5, 0.5, 0.5], ["Ni", "2h", 0.5, 0.5, 0.2537], ["Ni", "4i", 0, 0.5, 0.1308], ["Ni", "4i", 0, 0.5, 0.3772]], "relaxed_in": "r²SCAN", "starting_structure": "a calculated one from the Alexandria database"}, "values": {"is_altermagnet": false, "largest_spin_moment_within_a_sphere_μB": 3.26}, "ground_state": {"method": "r²SCAN", "program": "dft", "energy_above_hull_meV_per_atom": 23, "magnetic_order": "antiferromagnetic", "kind_of_order_is_decided_in_this_method": false}, "notes_on_the_results": {"notes": ["In the calculated order, spins are parallel out to 7.11 Å, and opposed in all of the Ni3–Ni3 pairs at 7.18 Å and in all of the Fe2–Fe2 pairs at 7.26 Å. That leaves out the Ni atoms with smaller moments. An element's sites are numbered as they come in the structure. The real crystal's pattern can be another.", "It isn't an altermagnet, since a translation takes one spin's atoms to the other's, which makes the two spins' bands the same at every k-point. None of the orders that were searched is one.", "The remaining notes are on the crystal's structure and ground state.", "The magnetic order is undecided, since the lowest states are too close to rank with confidence."]}}